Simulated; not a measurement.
{"formula": "Cs3Y2USe6", "space_group": "C2/m", "property": "refractive index and optical absorption", "method": {"name": "r²SCAN+rVV10 by independent particles, moved to HSE06's gap, without excitons, local fields, phonons or spin–orbit coupling", "program": "dft", "known_error": "In our test on PbTe, whose gap spin–orbit coupling nearly closes, this method falsely made it a solar cell of 28% efficiency."}, "notes": ["Spin–orbit coupling, which is left out, splits a partly filled f shell, and may change the gap and this spectrum markedly.", "The onsets share the error of HSE06's gap. We have no test on such magnets, and in our tests on four magnetic dioxides of actinides HSE06 missed the measured gap by 0.3 eV on average.", "The remaining notes are on the crystal's structure and ground state.", "A partly filled 5f shell has several states in r²SCAN, and a calculation can end in one that is up to 0.1 eV per atom above the lowest, with another gap and another ranking of the magnetic orders.", "The ground state's moments on uranium are the spins alone, without the orbital moments that spin–orbit coupling brings. The real moments on uranium, and their order, may be quite different, or they may vanish.", "r²SCAN puts the filled 5f levels of uranium too high and the empty ones too low, so the real gap may be much wider than r²SCAN's.", "The ground state's band edges weren't searched for again with spin–orbit coupling, so its gap with that may be too wide. The ground state's two gaps alone don't show whether spin–orbit coupling has inverted the bands.", "With spin–orbit coupling a gap in r²SCAN+rVV10 is usually too narrow, unless the bands are inverted, so it needn't be nearer the real one than the gap without.", "r²SCAN+rVV10 can choose the wrong magnetic order, or give one to a crystal that really has none."], "caution": "Some of these results are doubtful; see the notes after them.", "values": {"refractive_index_at_long_wavelengths": 2.34, "electronic_permittivity": 5.47, "refractive_index_at_589_nm": 2.13, "refractive_index_at_589_nm_by_polarisation": {"at 34° from b": 2.1, "at 34° from a": 2.11, "perpendicular to the ab plane": 2.2}, "birefringence_at_long_wavelengths": 0.174, "birefringence_at_589_nm": 0.099, "abbe_number": null, "onset_of_direct_absorption_at_1_per_μm_eV": 1.25, "onset_above_band_gap_eV": 0.03, "onset_of_direct_absorption_at_10_per_μm_eV": 3.9, "direct_absorption_at_589_nm_per_μm": 3.4, "efficiency_of_an_ideal_solar_cell_0.5_μm_thick_by_direct_absorption_percent": 30.6}, "structure": {"cell": {"a": 7.387, "b": 12.794, "c": 8.676, "beta": 106.49}, "sites": [["Cs", "2a", 0, 0, 0], ["Cs", "4g", 0, 0.3345, 0], ["Y", "4h", 0, 0.1668, 0.5], ["U", "2d", 0, 0.5, 0.5], ["Se", "4i", 0.2221, 0, 0.6879], ["Se", "8j", 0.2332, 0.3297, 0.6886]], "relaxed_in": "r²SCAN+rVV10", "starting_structure": "a calculated one from the Alexandria database"}, "ground_state": {"method": "r²SCAN+rVV10", "program": "dft", "energy_above_hull_meV_per_atom": 3, "magnetic_order": "antiferromagnetic"}, "notes_on_the_results": {"notes": ["Spin–orbit coupling takes much of r²SCAN+rVV10's gap, so this spectrum, which lacks it, may be far from the real one.", "Every transition is moved up by 0.99 eV, which makes the least direct gap 1.23 eV, as in HSE06. That is also its band gap, to within 0.02 eV.", "The transition across r²SCAN+rVV10's least direct gap is weak: its Kane energy 2|p|²/m is 0.06 eV, as a mean over polarisations. Several states lie at each end, and the Kane energy is summed over those at one end. The first transition at that point whose mean Kane energy is 1 eV or more lies 2.59 eV higher.", "The polarisations' onsets lie close together: their spread, from where one reaches 1 per μm to where all do, is 0.04 eV.", "Up to 8 eV, the mean ε₂, smoothed by 0.1 eV, has peaks of 2.1 at 1.5 eV and 5.6 at 4.6 eV.", "Light of 589 nm lies above the direct gap, so the index there is the real part of a complex one, which we haven't tested and which can change fast with the wavelength. The mean index rises by 0.1479 from 656 to 486 nm, for an Abbe number of 7.7, which doesn't count, since the crystal absorbs at or near those wavelengths.", "Sunlight (AM1.5G) offers 39.0 mA/cm² above the band gap of 1.22 eV, of which a film 500 nm thick on a mirror, with no reflection at its front, absorbs 36.0. With only the radiative loss of a perfect absorber with that gap, a film's efficiency would be 30.6%. That is as uncertain as the absorption near the edge.", "The shift exceeds the gap that it corrects, so the strength of the absorption near the edge is uncertain. Where that absorption is strong, the index is uncertain too, even at long wavelengths. In a magnet one shift for all transitions is crude, and those within an ion's own shell, which colour many such crystals, are missing. With uranium, spin–orbit coupling could lower the edge by anything from almost nothing to about 1.2 eV, and no value from this spectrum is corrected for that. If p, d or f levels of uranium form a band edge, spin–orbit coupling mixes them, which can brighten a weak or forbidden transition, though not one that parity forbids. r²SCAN+rVV10 misplaces the f levels of uranium, so the transitions from or to them are unreliable."]}, "run_times": {"this_property": ["HSE06 single point with band energies, 2 runs (24 atoms, 12 k-points, bands at 7 k-points, spin-polarised): 58 to 62 min each on 32 vCPUs (Intel Xeon).", "PBEsol+U single point, with its SCF unconverged (24 atoms, 4 k-points, spin-polarised): 6.9 min on 4 vCPUs (Intel Xeon).", "PBEsol+U single point, 2 runs (24 atoms, 4 k-points, spin-polarised): 42 s to 14 min each on 4 vCPUs (Intel Xeon).", "PBEsol+U search for the lowest filling of the orbitals (24 atoms, 4 k-points, spin-polarised, light settings): 18 min on 4 vCPUs (Intel Xeon).", "r²SCAN+rVV10 single point with independent-particle optics, with its SCF unconverged, 4 runs (24 atoms, 60 k-points, spin-polarised): from 12 min to 40 min (both of those: 1 k-point for the optics, 76 empty bands) on 16 vCPUs (Intel Xeon), summing to 1.9 h.", "r²SCAN+rVV10 single point with independent-particle optics, 2 runs (24 atoms, 60 k-points, spin-polarised): 40 min (1 k-point for the optics, 76 empty bands) and 2.0 h (179 empty bands, k·p interpolation between the k-points) on 32 vCPUs (Intel Xeon).", "Together these used 184 vCPU-hours."]}}